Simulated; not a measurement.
{"material": "amorphous GeTe₆", "nominal_atomic_percent": {"Ge": 14.29, "Te": 85.71}, "how_its_cells_were_made": "A learned potential (a NEP) cooled 6 melts of about 98 atoms (starting temperature 1200 K) at 0.7 K/ps, under 0.3 GPa, and another, PET-MAD, annealed them. VASP, in r²SCAN+rVV10 without spin, then relaxed each glass's atoms and volume at 0 K. The melts were cooled under a load, which was chosen to bring six trial glasses near their measured densities. So fast a quench leaves more disorder than a real glass has, and the composition may really crystallise or unmix.", "cell": "Number 1 of 6. One cell's values scatter about the glass's.", "atoms_in_the_cell": {"Ge": 14, "Te": 85}, "structure": {"method": "A learned potential's quench, last relaxed in r²SCAN+rVV10 by our DFT code.", "cubic_cell_side_angstrom": 15.289, "positions_angstrom": {"Ge": [[7.59, 13.85, 4.75], [9.83, 0.6, 9.46], [1.91, 5.9, 15.05], [0.62, 7.88, 12.01], [14.94, 4.66, 10.33], [5.52, 1.06, 2.77], [10.46, 8.99, 1.21], [3.47, 2.32, 14.08], [5.0, 0.11, 9.84], [9.37, 2.44, 14.49], [12.19, 0.92, 0.48], [12.3, 0.8, 12.37], [10.4, 4.1, 2.55], [0.07, 9.49, 4.48]], "Te": [[12.02, 3.15, 14.24], [10.93, 2.48, 10.79], [15.01, 14.18, 2.03], [11.51, 14.26, 8.29], [1.63, 11.39, 3.82], [1.7, 3.37, 0.5], [3.54, 13.8, 11.37], [10.92, 12.82, 1.25], [11.06, 4.3, 6.64], [5.86, 14.17, 14.19], [14.97, 15.0, 14.55], [9.9, 9.23, 11.94], [8.49, 14.38, 11.23], [14.83, 13.95, 5.03], [5.04, 11.49, 14.17], [7.51, 5.51, 11.83], [3.16, 4.56, 3.5], [0.7, 10.74, 15.02], [6.06, 3.46, 1.76], [14.9, 2.72, 12.12], [1.69, 14.89, 6.67], [12.53, 10.58, 0.88], [2.58, 1.98, 4.94], [3.02, 0.33, 2.33], [1.03, 14.59, 10.46], [14.92, 6.7, 14.13], [5.31, 4.15, 10.8], [13.7, 1.39, 8.26], [0.01, 7.36, 2.84], [14.02, 1.7, 2.3], [12.75, 6.05, 10.81], [9.05, 4.55, 4.77], [12.84, 10.29, 4.2], [4.04, 9.26, 7.88], [3.88, 6.12, 13.36], [7.6, 7.53, 2.77], [9.33, 11.32, 13.69], [13.65, 1.24, 5.43], [11.27, 13.69, 3.83], [6.83, 6.97, 8.13], [12.5, 13.54, 10.76], [9.09, 5.43, 0.62], [2.9, 7.46, 1.69], [0.16, 3.59, 8.01], [2.49, 7.36, 6.57], [9.83, 1.64, 1.81], [3.22, 11.39, 1.12], [12.77, 6.43, 6.44], [5.35, 12.64, 5.42], [5.77, 11.54, 9.89], [6.75, 1.65, 11.17], [7.95, 1.74, 8.02], [13.83, 8.58, 10.58], [11.19, 8.32, 7.82], [5.47, 8.77, 4.18], [10.16, 8.25, 3.69], [5.21, 4.65, 7.86], [5.38, 6.91, 0.28], [6.22, 2.61, 14.41], [5.77, 11.31, 3.0], [0.18, 12.66, 13.13], [7.74, 10.27, 8.34], [0.61, 5.27, 4.59], [6.69, 13.85, 8.53], [0.23, 12.25, 9.14], [9.97, 15.09, 13.59], [12.9, 4.52, 2.67], [7.12, 14.33, 2.17], [8.47, 0.98, 5.33], [3.56, 1.65, 8.43], [10.0, 10.92, 9.79], [0.11, 8.74, 7.0], [8.9, 5.66, 9.44], [9.48, 12.15, 5.25], [1.82, 6.08, 10.53], [4.28, 8.52, 10.58], [12.56, 10.59, 6.96], [2.47, 12.36, 7.5], [8.1, 9.78, 0.36], [5.22, 5.58, 5.02], [2.41, 9.79, 12.35], [11.12, 6.98, 14.94], [5.37, 1.52, 5.34], [3.22, 14.97, 14.78], [2.29, 2.27, 11.6]]}}, "density": {"method": "The volume that VASP's r²SCAN+rVV10 gave after the learned potential's quench.", "known_error": "It was about 4% under the measured density in 32 chalcogenide glasses and films.", "g_per_cm3": 5.51}, "thermal_conductivity": {"method": "Calculated by the harmonic theory of Allen and Feldman, in r²SCAN+rVV10 without spin, by our plane-wave PAW DFT code. That relaxed the cell's atoms again at its volume, to 0.003 eV/Å, and found its force constants by perturbation theory, at 300 eV and Γ. They were interpolated to 4×4×4 wavevectors. The long-ranged forces of the Born charges are left out in this cell, where the filled and empty levels at that k-point, which may be a defect's, lie within 0.5 eV, and the levels there are smeared by 0.05 eV. A mode's diffusivity sums its couplings to the others by the heat flux, and we gave that sum's delta function a Gaussian's standard deviation of 0.26 meV, which is four spacings of the lower half of the modes. The modes have Bose–Einstein statistics, and the structure is frozen at every temperature. Anharmonicity, the long free paths of sound waves, any electrons' heat and a film's interfaces are left out.", "known_error": "It usually reads low, and it failed its check on changes. For about 35 chalcogenide glasses and films at room temperature, it gave a median of about 0.75 of the measured value, and 0.6 to 1.15 for eight in ten. Most bulk selenides read about 0.7, as did Ge₂Sb₂Te₅, the best-measured film, while one laboratory's films and two Te-rich glasses mostly read high. It followed the changes among bulk Ge–Ga–Se glasses, but among like tellurides it did worse than assuming none. Other temperatures are unchecked, and many such glasses soften or crystallise below 600 K.", "cautions": ["Some of these results are doubtful; see the notes after them."], "at_300_k_w_per_m_k": 0.119, "along_x_y_and_z_at_300_k_w_per_m_k": [0.114, 0.111, 0.132], "by_temperature_w_per_m_k": {"100 K": 0.114, "150 K": 0.117, "200 K": 0.118, "250 K": 0.119, "300 K": 0.119, "400 K": 0.119, "500 K": 0.12, "600 K": 0.12}, "notes_on_the_results": {"cautions": ["In this cell, some interpolated modes away from Γ are imaginary, and are left out."]}}, "run_times": ["r²SCAN+rVV10 relaxation, perturbation theory and Allen–Feldman sums in our DFT code (99 atoms): 3,079 s on 16 vCPUs (AMD EPYC)."]}